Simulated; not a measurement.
{"formula": "CsNdTe2", "space_group": "R-3m", "property": "electronic permittivity and Born charges", "method": {"name": "HSE06 perturbation theory, with the ions held, on the structure from r²SCAN+rVV10", "program": "our DFT code", "known_error": "In our tests of HSE06 on 19 crystals without moments, the electronic permittivity was typically 2% from the measured one, and at worst 35% too low, but no tested crystal had 4f in the core."}, "notes": ["The indices and the reflectance, at normal incidence, hold well below the gap and above the vibrations, and the polarisability is by Clausius and Mossotti's relation. A single permittivity is a mean over directions, and the single index and the reflectance follow from the mean electronic permittivity. The principal indices are listed lowest first, and the birefringence is their spread.", "Tensors have x along a and y in the plane of a and b, and a Born tensor is that of the atom at its site's listed position, with a row for each direction of the field.", "The structure's stability wasn't tested in HSE06.", "The values leave out spin–orbit coupling.", "The remaining notes are on the crystal's structure and ground state.", "Nd is calculated as trivalent, with its 4f electrons held in the core, so their moment and levels are left out. Its PAW file is pslibrary's, regenerated with an added f projector that was set by agreement with VASP.", "The gap in r²SCAN+rVV10 is typically 20 to 30% too narrow, by our tests.", "With spin–orbit coupling a gap in r²SCAN+rVV10 is usually too narrow, so it needn't be nearer the real one than the gap without.", "The ground state's values with spin–orbit coupling are our DFT code's without it, plus the changes that VASP finds in r²SCAN, since our DFT code can't add it with our PAW files that hold 4f electrons in the core."], "caution": "The crystal's structure or ground state is in some doubt; see the notes after the results.", "values": {"electronic_permittivity": 5.75, "refractive_index": 2.4, "principal_refractive_indices": [2.203, 2.49, 2.49], "birefringence": 0.286, "reflectance_below_the_gap": 0.169, "electronic_polarisability_Å3_per_formula_unit": 24.1, "electronic_permittivity_tensor": [[6.2, 0, 0], [0, 6.2, 0], [0, 0, 4.86]], "born_charges_e": [{"site": "Cs", "mean": 1.41, "tensor": [[1.05, 0, 0], [0, 1.05, 0], [0, 0, 2.13]]}, {"site": "Nd", "mean": 3.61, "tensor": [[4.52, 0, 0], [0, 4.52, 0], [0, 0, 1.8]]}, {"site": "Te", "mean": -2.51, "tensor": [[-2.78, 0, 0], [0, -2.78, 0], [0, 0, -1.96]]}]}, "structure": {"cell": {"a": 4.624, "c": 26.644}, "sites": [["Cs", "3a", 0, 0, 0], ["Nd", "3b", 0, 0, 0.5], ["Te", "6c", 0, 0, 0.2324]], "relaxed_in": "r²SCAN+rVV10", "starting_structure": "a measured one from the Crystallography Open Database"}, "ground_state": {"method": "r²SCAN+rVV10", "program": "our DFT code", "energy_above_hull_meV_per_atom": 0, "magnetic_order_without_4f_moments": "none"}, "notes_on_the_results": {"notes": ["The field's first k-mesh was too coarse, so HSE06's response is from a finer one.", "The remaining notes are on the crystal's structure and ground state.", "The ground state's band edges weren't searched for again with spin–orbit coupling, so its gap with that may be too wide."]}, "run_times": {"this_property": ["Our DFT code, HSE06 single point (4 atoms, 32 k-points): 17 s on 16 vCPUs (AMD EPYC).", "Our DFT code, HSE06 DFPT permittivity and Born charges with their ground state (4 atoms, 32 k-points): 4.5 min on 16 vCPUs (AMD EPYC).", "Our DFT code, HSE06 DFPT permittivity and Born charges with their ground state (4 atoms, 108 k-points, 256-point k-mesh for the field's response in a reduced basis, 400-point k-mesh for the sum of the electric susceptibility, 3×3×3 k-mesh for the exact exchange in that response): 10 min on 32 vCPUs (AMD EPYC).", "Our DFT code, r²SCAN DFPT permittivity and Born charges with their ground state, 2 runs (4 atoms): 49 s (32 k-points) and 4.1 min (100 k-points, 240-point k-mesh for the field's response in a reduced basis, 1,920-point k-mesh for the sum of the electric susceptibility) on 4 vCPUs (AMD EPYC).", "Together these used 7.1 vCPU-hours."]}}